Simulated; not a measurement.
{"formula": "Ti2TaAl3", "space_group": "Cmmm", "property": "optical response and colour of a metal", "method": {"name": "r²SCAN", "program": "dft", "known_error": "In our tests on 21 metals, its reflectance near 633 nm missed the measured one by 4 percentage points in the median, but by 19 to 28 in copper, TiN and AuAl₂, and in an earlier test by 38 in VN."}, "notes": ["The spectrum is that of independent particles, without local fields or spin–orbit coupling. The free electrons' damping isn't calculated, but taken as 0.1 eV. The transitions between bands are smeared by 0.1 eV, and their lifetimes, which would smooth peaks and dips, are left out.", "A reflectance is a flat surface's at normal incidence, and the colour is that of its mirror reflection in daylight. They and ε are means over polarisations. The film is free-standing and has that mean ε, and the sunlight is AM1.5G. The sphere is far smaller than the wavelength, and a value for a range is a mean over photon energy.", "The lowest plasmon is taken as the first energy at which ε₁ rises through zero with an ε₂ under 2, or under 5 if that zero is sharp. The strongest peak of energy loss can lie far higher. Over 8 eV ε₁ often grazes zero, so the plasmon can be many eV wide, and another zero could have counted. Its energy hasn't been tested against measurement."], "values": {"unscreened_plasma_energy_of_free_electrons_eV": 5.03, "least_unscreened_plasma_energy_over_polarisations_eV": 4.8, "polarisation_of_plasmon_and_onset": "none, as they are those of the mean ε", "lowest_plasmon_eV": 17.34, "interband_onset_eV": null, "reflectance_percent": {"450 nm": 49, "550 nm": 49, "633 nm": 52, "650 nm": 52}, "permittivity_at_633_nm": {"ε1": -0.76, "ε2": 17}, "interband_ε2": {"0.5 eV": 63, "0.75 eV": 32, "1 eV": 28, "1.25 eV": 24, "1.5 eV": 21, "2 eV": 16, "3 eV": 15, "5 eV": 8.6}, "plasmonic_quality_−ε1/ε2_at_633_nm": 0.05, "colour_CIELAB": {"L*": 76, "a*": 1, "b*": 1, "C*": 1}, "sunlight_absorbed_by_an_opaque_piece_percent": 41, "daylight_through_a_10_nm_film_percent": 27, "width_of_hyperbolic_range_eV": 0.0, "absorption_of_a_small_sphere_in_water_um2_per_um3": {"400 to 700 nm": 16, "700 to 1350 nm": 6.2}, "mean_interband_ε2_from_800_to_2500_nm": 30}, "structure": {"cell": {"a": 3.987, "b": 11.914, "c": 4.082}, "sites": [["Ti", "4i", 0, 0.3341, 0], ["Ta", "2a", 0, 0, 0], ["Al", "2c", 0.5, 0, 0.5], ["Al", "4j", 0, 0.1676, 0.5]], "relaxed_in": "r²SCAN", "starting_structure": "a calculated one from the Alexandria database"}, "ground_state": {"method": "r²SCAN", "program": "dft", "energy_above_hull_meV_per_atom": 19, "magnetic_order": "none"}, "notes_on_the_results": {"notes": ["The free electrons' plasma energy is 5.03 eV (5.1 along a, 4.8 along b and 5.2 along c). The mean ε₁ first rises through zero at 2.06 eV, but with an ε₂ of 16 that is too damped to count as a plasmon. The lowest zero that is sharp, or has little loss, is the plasmon at 17.34 eV.", "Up to 8 eV, the mean ε₂ of the transitions between bands has a local peak of 11 at 6.5 eV. It is already over 1 at 0.3 eV, the lowest energy that is looked at, so no onset is given. A clear window, in which it stays under 1 just above the plasmon, is looked for only where the plasmon lies under 5 eV.", "The absorption of a small sphere of it in water has no strong, clear peak between 0.5 and 5 eV, but rises to 48 μm² per μm³ by 5 eV. The sphere's plasmon needs ε₁ near −3.5 and a small ε₂.", "From 1.97 eV to 2.72 eV, ε₁ is negative for one polarisation and positive for another, and that is the widest of several such stretches. But to count as hyperbolic it has to be larger in size than ε₂ in both, and no such range is 0.05 eV wide. Within that stretch it comes nearest at 2.32 eV, where ε is 2.4 + 16i along a, 1.8 + 18i along b and −1.2 + 15i along c."]}, "run_times": {"this_property": ["r²SCAN single point with independent-particle optics (6 atoms, 648 k-points, 324-point k-mesh for the optics, 71 bands, k·p interpolation between the k-points): 36 s on 4 vCPUs (AMD EPYC)."]}}